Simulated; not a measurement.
{"formula": "Fe4N", "space_group": "Pm-3m", "property": "Raman spectrum", "method": {"name": "harmonic modes at Γ, from force constants by displacements in r²SCAN", "program": "The DFT code, with our own scripts for the modes and their symmetries", "known_error": "In our tests on 8 metals, half of 23 measured Raman lines were met within 2.1%, but three were 13 to 15% off."}, "notes": ["Scattering by magnons is left out.", "The k-points can move a metal's low modes far: in our tests a denser mesh raised one by half in one metal, and made a large imaginary one real in another.", "The remaining notes are on the crystal's structure and ground state.", "r²SCAN can give a metal moments that are too large, or that the real one lacks, and can choose the wrong order."], "structure": {"cell": {"a": 3.791}, "sites": [["Fe", "1a", 0, 0, 0], ["Fe", "3c", 0, 0.5, 0.5], ["N", "1b", 0.5, 0.5, 0.5]], "relaxed_in": "r²SCAN", "starting_structure": "a calculated one from the Materials Project"}, "values": {"lines_allowed_by_symmetry": 0, "strongest_line_cm-1": null, "strongest_line_percent_of_area": null, "strongest_line_efficiency_1e-9_per_cm_per_sr": 0, "total_efficiency_1e-9_per_cm_per_sr": 0, "lines": [], "optical_modes_by_where_symmetry_allows_them": {"infrared": "3T1u", "neither Raman nor infrared": "T2u"}}, "ground_state": {"method": "r²SCAN", "program": "dft", "energy_above_hull_meV_per_atom": 21, "magnetic_order": "ferromagnetic"}, "notes_on_the_results": {"notes": ["There is no first-order Raman line. Weaker scattering by pairs of phonons isn't calculated.", "A separate calculation of its harmonic spectrum, by frozen waves, found no imaginary mode at its own wavevectors."]}, "run_times": {"this_property": ["r²SCAN finite-difference Γ-point phonons with their ground state (5 atoms, 1,458 k-points, spin-polarised): 63 s on 16 vCPUs (AMD EPYC)."]}}